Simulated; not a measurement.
{"formula": "C8H4MnO4", "space_group": "P2/c", "property": "lattice thermal conductivity", "of": {"temperature_K": 300}, "method": {"name": "the phonons' Boltzmann equation with three-phonon, four-phonon and isotope scattering but none by spins, and wave-like tunnelling between branches, on forces from r²SCAN+rVV10", "program": "The DFT code, phono3py 4.13 and FourPhonon 1.3, with our own scripts for the force constants", "known_error": "In our tests near 300 K, some in PBEsol, crystals that were too anharmonic for this method or had imaginary modes came out at 0.3 to 4 times the measured value."}, "notes": ["The forces are those of the antiferromagnetic state that was calculated, at 0 K. Heat that the spins carry is left out, and so is their scattering of phonons. That scattering would lower the lattice's part, above all where the spins are disordered. In our test at 300 K, MnF₂, MnO and MnTe, and NiO and Fe₂O₃ with a U, came out at 0.7 to 1.4 times their measured conductivities, but Cr₂O₃ at 3.4 times.", "An element's sites are numbered in the order in which the structure lists them.", "Wavevectors q are in the reciprocal axes of the conventional cell.", "The remaining notes are on the crystal's structure and ground state.", "Without a U, the gap in r²SCAN+rVV10 of a compound with moments on an open d shell can be several times too narrow.", "r²SCAN+rVV10 can choose the wrong magnetic order, or give one to a crystal that really has none."], "caution": "Some of these results are doubtful; see the notes after them.", "structure": {"cell": {"a": 4.643, "b": 13.312, "c": 6.166, "beta": 114.97}, "sites": [["Mn", "2e", 0, 0.0548, 0.25], ["H", "4g", 0.2707, 0.492, 0.9076], ["H", "4g", 0.4499, 0.3292, 0.4378], ["C", "4g", 0.1541, 0.4211, 0.8384], ["C", "4g", 0.1568, 0.239, 0.8396], ["C", "4g", 0.3082, 0.3308, 0.9252], ["C", "4g", 0.3441, 0.1477, 0.9603], ["O", "4g", 0.2015, 0.0697, 0.9876], ["O", "4g", 0.3598, 0.1547, 0.4576]], "relaxed_in": "r²SCAN+rVV10", "starting_structure": "a measured one from the Crystallography Open Database"}, "values": {"conductivity_W_per_m_K": null}, "ground_state": {"method": "r²SCAN+rVV10", "program": "dft", "energy_above_hull_meV_per_atom": 187, "magnetic_order": "antiferromagnetic"}, "notes_on_the_results": {"notes": ["The conductivity isn't settled, since the calculation gives its phonons a mean width of 14.3% of their frequencies, which is too wide for the method, whose limit is 8%. That width may be the method's error, since the crystal has stiff bonds, with phonons up to 3202 cm⁻¹, and where such bonds swing, as in a molecular ion, this method can overstate four-phonon scattering. Without four-phonon scattering, whose calculated rates are unsure once they are so high, the mean width would be 5.9%. The fitted force constants give no imaginary phonon.", "Much of the heat would pass by tunnelling between modes, which this method overestimates in a crystal of weakly bound layers, chains or molecules. The solution itself came to 0.88 W/(m K), as a mean over directions. That and the figures below may be far off, and count as no values. In our tests, crystals that were too anharmonic mostly came out at 0.4 to 0.9 times their measured conductivities, but CuI at 4 times. The force constants were fitted to the forces in 36 randomly displaced supercells, with Born charges found by perturbation theory with PBEsol+U, on the crystal as relaxed in that, with a U of 3.9 eV on Mn.", "By direction, the solution came to 0.87 W/(m K) along a, 0.87 along b and 0.60 along c, and its principal values are 0.50, 0.87 and 1.28. The lowest lies 21° from c. The lowest isn't settled, since much of it is tunnelling between modes, which this method overestimates across weakly bound layers or chains.", "The heat capacity is 1.80 MJ/(m³ K). In displacements as large as classical thermal motion's, the cubic forces are 11% of the harmonic ones. The strongest bonds set that figure, which says little of a loosely held atom. Over all the modes, most of which carry little heat, the phonons' widths are on average 14.3% of their frequencies, and would be 5.9% without four-phonon scattering. Four-phonon collisions make 31% of the scattering of those that carry the heat.", "Half of the heat is carried by phonons below 73 cm⁻¹, and nine tenths below 246, in a spectrum that reaches 3202 and whose widest gap runs from 1647 to 3170. Half is carried by free paths of over 1.4 nm, in modes that hold 2.2% of the heat capacity. Half is carried by phonons that are faster than 2.1 km/s, and half by those that live longer than 0.76 ps. These medians follow whichever modes still carry the heat, so more scattering can raise them.", "By frequency, in steps of 50 cm⁻¹ from zero, the shares of the heat are 33, 27, 12, 10, 9, 3, 1 and 2%, with 3% above 400. By branch, counted from the lowest at each wavevector, the first 6 carry 15, 15, 5, 7, 15 and 5%, and the other 96 together 39%.", "These are the 8 modes with the largest shares of the heat on this mesh of 147 wavevectors, each with its number of equivalent wavevectors, its frequency, speed and lifetime, and their joint share: branch 1 at q = (1/7, 0, −1/7), ×2, 25 cm⁻¹, 3.1 km/s, 4.3 ps, 4.2%; branch 5 at q = (1/7, 1/3, 0), ×4, 70 cm⁻¹, 4.1 km/s, 1.4 ps, 3.7%; branch 2 at q = (0, 1/3, 1/7), ×4, 31 cm⁻¹, 3.2 km/s, 2.5 ps, 3.7%; branch 2 at q = (1/7, 1/3, 0), ×4, 33 cm⁻¹, 2.8 km/s, 2.6 ps, 3.3%; branch 4 at q = (1/7, 0, −1/7), ×2, 48 cm⁻¹, 3.7 km/s, 1.9 ps, 2.8%; branch 5 at q = (1/7, 0, 0), ×2, 66 cm⁻¹, 5.2 km/s, 1.0 ps, 2.7%; branch 5 at q = (1/7, 1/3, −2/7), ×4, 69 cm⁻¹, 3.3 km/s, 1.7 ps, 2.4%; branch 1 at q = (0, 0, 1/7), ×2, 22 cm⁻¹, 3.3 km/s, 2.2 ps, 1.9%. The modes nearest Γ also stand for the longer waves that the mesh misses, so their shares, and those of the lowest frequencies, depend on the mesh. The four-phonon rates are sampled at random, so the lifetime and share of a mode that is scattered mostly that way can be far off.", "It would be 34% higher without four-phonon scattering, the same with one isotope of each element, and the same by relaxation times, which treat every collision as resisting the flow. Tunnelling between modes gives 62% of it, or 0.55 W/(m K), which is left out of the shares of the heat above. Our own correction for the longest sound waves, which phono3py's mesh samples poorly, gives 5% of the conductivity. In grains of 100 nm, whose walls scatter every phonon, it is 0.87 W/(m K), or 99% as much. That includes 0.55 W/(m K) of tunnelling, which was calculated again with the walls' scattering added to the modes' widths. Of the heat in those grains, tunnelling aside, half is carried below 75 cm⁻¹ and nine tenths below 248, and the lowest three branches carry 33%. Tunnelling isn't calculated again for the mean values without four-phonon scattering and with one isotope of each element, but is held at 0.55 W/(m K).", "By the fitted force constants, the lowest optical mode at Γ is 30 cm⁻¹, moving the atoms mostly along c, with 65% of its kinetic energy on C (48% on C1 and 14% on C3) and 17% on O (11% on O2); and the lowest mode of the waves that double the cell, at q = (0, 1/2, 0), is 13 cm⁻¹, moving the atoms mostly along c, with 41% of its kinetic energy on O (21% on O2 and 19% on O1), 33% on Mn and 25% on C (14% on C4). Under 40 cm⁻¹ the fit can be off by tens of cm⁻¹, and can hide a weak instability. A mode can be low because its atoms are heavy, so these shares needn't show which atom is held most loosely.", "At 300 K its phonons are strongly damped. Heat then also shifts their frequencies, which is left out, and can change the value by a third or more. The widths and the four-phonon share may be too high, and the conductivity too low, since the crystal has stiff bonds, with phonons up to 3202 cm⁻¹, and where such bonds swing, as in a molecular ion, this method can overstate four-phonon scattering. Hydrogen's zero-point motion is large, and its effect on the force constants is left out. In our test, r²SCAN gave LiH 1.5 times its measured conductivity, and NaH 3 times a pressed pellet's.", "In its harmonic spectrum, by frozen waves, a mode at Γ or on the zone's boundary is too soft, beside the calculation's noise, to be sure of its frequency or that it's real."]}, "run_times": {"this_property": ["Drawing of randomly displaced supercells: 7 s on 4 vCPUs (AMD EPYC).", "r²SCAN+rVV10 single point, 40 runs (spin-polarised): from 26 s (340 atoms, 1 k-point) to 3.4 min (340 atoms, 2×2×2 k-mesh) on 16 vCPUs, summing to 44 min.", "PBEsol+U single point (68 atoms, 20 k-points, spin-polarised): 14 s on 16 vCPUs (AMD EPYC).", "PBEsol+U relaxation, 3 runs (68 atoms, spin-polarised): from 16 s (12 k-points, 2 steps) to 49 s (20 k-points, 15 steps) on 16 vCPUs (AMD EPYC), summing to 94 s.", "PBEsol+U single point with band energies, 2 runs (68 atoms, 60 k-points, spin-polarised): 50 s (bands at 35 k-points) and 73 s (bands at 80 k-points) on 16 vCPUs (AMD EPYC).", "PBEsol+U DFPT permittivity and Born charges with their ground state (68 atoms, 24 k-points, further k-points of its own for the field's response, spin-polarised): 81 s on 16 vCPUs (AMD EPYC).", "phono3py and FourPhonon, phonon Boltzmann transport with three-phonon scattering and randomly sampled four-phonon processes, after a fit of force constants to given forces (34 atoms, 147 three-phonon q-points): 12 min on 16 vCPUs (AMD EPYC).", "Together these used 16 vCPU-hours."]}}